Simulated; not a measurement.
{"formula": "Ca2RhZn6", "space_group": "P-3m1", "property": "electric field gradients and quadrupole couplings", "method": {"name": "r²SCAN", "program": "dft", "known_error": "In our tests on 74 crystals, 83 quadrupole couplings of various elements lay typically 10% from the measured ones, and within 25% four times in five, though small ones can be far off."}, "notes": ["The gradients are for atoms at rest. Vzz is the tensor's principal value of largest size. A coupling is the size of eQVzz/h, for the isotope's tabulated quadrupole moment Q (Stone, IAEA, INDC(NDS)-0833, 2021)."], "caution": "Some of these results are doubtful; see the notes after them.", "structure": {"cell": {"a": 5.609, "c": 5.896}, "sites": [["Ca", "2d", "1/3", "2/3", 0.1379], ["Rh", "1a", 0, 0, 0], ["Zn", "6i", 0.1733, 0.8267, 0.6685]], "relaxed_in": "r²SCAN", "starting_structure": "a calculated one from the Alexandria database"}, "values": {"sites": {"Ca": {"Vzz_1e21_V_per_m2": 1.18, "asymmetry": 0.0, "isotope": "43Ca", "quadrupole_coupling_size_MHz": 1.17, "highest_NQR_line_MHz": 0.25}, "Rh": {"Vzz_1e21_V_per_m2": 0.69, "asymmetry": 0.0}, "Zn": {"Vzz_1e21_V_per_m2": -3.78, "asymmetry": 0.31, "Vzz_axis": "towards a neighbouring Rh", "isotope": "67Zn", "quadrupole_coupling_size_MHz": 11.1, "highest_NQR_line_MHz": 3.28}}}, "ground_state": {"method": "r²SCAN", "program": "dft", "energy_above_hull_meV_per_atom": 36, "magnetic_order": "none"}, "notes_on_the_results": {"notes": ["At Ca and Rh, a coarser mesh of k-points may change the gradient by up to a quarter, or by 0.04 × 10²¹ V/m² where it is small."]}, "run_times": {"this_property": ["r²SCAN single point with electric field gradients, 2 runs (9 atoms): 10 s (1,617 k-points) and 16 s (3,150 k-points) on 16 vCPUs (AMD EPYC)."]}}